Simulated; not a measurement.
{"formula": "Ni3Pt4Cu", "space_group": "Pmma", "property": "plasma frequency and Fermi velocity", "method": {"name": "r²SCAN", "program": "The DFT code and BoltzTraP2 26.3.1", "known_error": "In our tests on 28 metals, its plasma frequencies missed the measured ones by 13% in the median and were mostly too high, most of all in the magnets Fe and FeSn, at 1.7 and 2.6 times the measured."}, "notes": ["BoltzTraP2 interpolated the bands from 2880 irreducible k-points. The sums over the Fermi surface are at 300 K, without spin–orbit coupling. The plasma frequency is Drude's, unscreened. All electrons are taken to have one mean free path λ, which isn't calculated. Correlations that make electrons heavier are left out.", "These are the figures of the magnetic order that is given, and can change much with that order.", "The remaining notes are on the crystal's structure and ground state.", "r²SCAN can give a metal moments that are too large, or that the real one lacks, and can choose the wrong order."], "values": {"plasma_frequency_eV": 4.92, "rms_fermi_velocity_1e5_m_per_s": 3.71, "resistivity_times_mean_free_path_1e-16_ohm_m2": 9.87, "lowest_plasma_frequency_eV": 4.63, "highest_plasma_frequency_eV": 5.37, "resistivity_times_mean_free_path_along_best_axis_1e-16_ohm_m2": 8.2, "resistivity_times_mean_free_path_along_worst_axis_1e-16_ohm_m2": 11.1, "spin_polarisation_of_current_percent": 54}, "structure": {"cell": {"a": 8.667, "b": 5.454, "c": 4.477}, "sites": [["Ni", "2a", 0, 0, 0], ["Ni", "2e", 0.25, 0, 0.3661], ["Ni", "2f", 0.25, 0.5, 0.3676], ["Pt", "4h", 0, 0.249, 0.5], ["Pt", "4k", 0.25, 0.2487, 0.8747], ["Cu", "2b", 0, 0.5, 0]], "relaxed_in": "r²SCAN", "starting_structure": "a calculated one from the Alexandria database"}, "ground_state": {"method": "r²SCAN", "program": "dft", "energy_above_hull_meV_per_atom": 33, "magnetic_order": "ferromagnetic"}, "notes_on_the_results": {"notes": ["The plasma frequency is 5.37 eV along b, 4.74 along c and 4.63 along a, with a root mean square of 4.92.", "The resistivity times λ is 8.20 × 10⁻¹⁶ Ω m² along b, 10.8 along a and 11.1 along c, with a harmonic mean of 9.87.", "The mean plasma frequency is 4.33 eV for the majority spin and 2.35 eV for the minority spin, which add in squares. In these sums the two spins have 0.20 and 0.69 states per eV and atom, with root-mean-square velocities of 6.88 and 2.02 × 10⁵ m/s. With one relaxation time, the current's spin polarisation is 54%, in favour of the majority spin."]}, "run_times": {"this_property": ["r²SCAN single point with band energies, 29 runs (16 atoms, 450 k-points, spin-polarised): from 66 s (bands at 224 k-points) to 3.2 min (bands at 240 k-points) on 16 vCPUs (Intel Xeon), summing to 53 min.", "BoltzTraP2, band interpolation and Boltzmann transport, 5 runs (16 atoms): from 21 s (31 bands, 432 irreducible k-points) to 77 s (33 bands, 2,880 irreducible k-points) on 4 vCPUs (AMD EPYC), summing to 3.0 min.", "Together these used 14 vCPU-hours."]}}